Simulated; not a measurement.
{"series": "Ions by the loss of NiPr2 from MH(NiPr2), in the gas", "what_changes": "the central atom, M", "about": "These values are gathered from the members' own records, and the series may have further members that aren't given here. A pair of members is compared in the methods that have both. The methods disagree on it if two put it in opposite orders, each by more than any stated margin, and it's otherwise too close to tell if one is within that margin. Signs are counted likewise. A percentage is null where the mean size is within the margin. Agreement between methods doesn't show that they're right.", "quantities": [{"quantity": "the threshold at 0 K of dissociative attachment, with the electron on what is lost, in eV", "methods_and_checks": ["A threshold is the least energy that an electron has to bring for the parts at rest, with no barrier or resonance calculated, and a negative one means that the step gives out energy. Single points in PySCF, in a triple-zeta basis with diffuse functions (quadruple zeta for CCSD(T)), on ωB97X-D3(BJ) structures, with a shared spin–orbit shift and, unless the value is vertical, zero-point energy. A member may never have been made. Each ion has the lowest form that any start reached. Other isomers weren't searched for, and may lie lower. Thresholds of attachment aren't checked against measurements."], "members": [{"member": "e⁻ + MgH(NiPr2) → MgH + NiPr2⁻", "ωB97M-V": 2.41, "PBE0-D3(BJ)": 2.27, "r²SCAN-D4": 2.18, "B2GP-PLYP-D3(BJ)": 2.39, "CCSD(T)": 2.4}, {"member": "e⁻ + ZnH(NiPr2) → ZnH + NiPr2⁻", "ωB97M-V": 2.35, "PBE0-D3(BJ)": 2.3, "r²SCAN-D4": 2.25, "B2GP-PLYP-D3(BJ)": 2.42}, {"member": "e⁻ + AlH(NiPr2) → AlH + NiPr2⁻", "ωB97M-V": 1.5, "PBE0-D3(BJ)": 1.83, "r²SCAN-D4": 1.89, "B2GP-PLYP-D3(BJ)": 1.75, "CCSD(T)": 1.61}, {"member": "e⁻ + SiH(NiPr2) → SiH + NiPr2⁻", "ωB97M-V": 3.32, "PBE0-D3(BJ)": 3.26, "r²SCAN-D4": 3.14, "B2GP-PLYP-D3(BJ)": 3.29, "CCSD(T)": 3.24}, {"member": "e⁻ + SeH(NiPr2) → SeH + NiPr2⁻", "ωB97M-V": 1.16, "PBE0-D3(BJ)": 1.25, "r²SCAN-D4": 1.06, "B2GP-PLYP-D3(BJ)": 1.19, "CCSD(T)": 1.13}, {"member": "e⁻ + TeH(NiPr2) → TeH + NiPr2⁻", "ωB97M-V": 0.84, "PBE0-D3(BJ)": 0.93, "r²SCAN-D4": 0.72, "B2GP-PLYP-D3(BJ)": 0.9, "CCSD(T)": 0.81}], "agreement": {"margin": 0.05, "all methods": {"on_each_member's_sign": {"agree": 6, "disagree": 0}, "on_each_pair's_order": {"agree": 14, "disagree": 1}}, "PBE0-D3(BJ) against ωB97M-V": {"on_each_member's_sign": {"agree": 6, "disagree": 0}, "on_each_pair's_order": {"agree": 14, "disagree": 0, "too_close_to_tell": 1}, "mean_difference": 0.0433, "mean_absolute_difference_as_percent_of_the_mean_size": 6.6, "mean_absolute_difference_in_changes_between_members_as_percent_of_their_mean_size": 17.3}, "r²SCAN-D4 against ωB97M-V": {"on_each_member's_sign": {"agree": 6, "disagree": 0}, "on_each_pair's_order": {"agree": 14, "disagree": 1}, "mean_difference": -0.0567, "mean_absolute_difference_as_percent_of_the_mean_size": 9.7, "mean_absolute_difference_in_changes_between_members_as_percent_of_their_mean_size": 19.8}, "B2GP-PLYP-D3(BJ) against ωB97M-V": {"on_each_member's_sign": {"agree": 6, "disagree": 0}, "on_each_pair's_order": {"agree": 14, "disagree": 0, "too_close_to_tell": 1}, "mean_difference": 0.06, "mean_absolute_difference_as_percent_of_the_mean_size": 4.0, "mean_absolute_difference_in_changes_between_members_as_percent_of_their_mean_size": 10.0}, "CCSD(T) against ωB97M-V": {"on_each_member's_sign": {"agree": 5, "disagree": 0}, "on_each_pair's_order": {"agree": 10, "disagree": 0}, "mean_difference": -0.008, "mean_absolute_difference_as_percent_of_the_mean_size": 2.8, "mean_absolute_difference_in_changes_between_members_as_percent_of_their_mean_size": 6.4}}}, {"quantity": "the threshold at 0 K of dissociative ionisation, in eV", "methods_and_checks": ["A threshold is the least energy that an electron has to bring for the parts at rest, with no barrier or resonance calculated, and a negative one means that the step gives out energy. Single points in PySCF, in a triple-zeta basis with diffuse functions (quadruple zeta for CCSD(T)), on ωB97X-D3(BJ) structures, with a shared spin–orbit shift and, unless the value is vertical, zero-point energy. A member may never have been made. Each ion has the lowest form that any start reached. Other isomers weren't searched for, and may lie lower. The check that follows covers only the members that are marked as within it. On 16 measured thresholds of dissociative ionisation (of halomethanes, three hydrides and three carbonyls), ωB97M-V is off by a mean of 0.25 eV (2.1%), which passes the limit of 3% that was set beforehand, as do its trends."], "members": [{"member": "e⁻ + MgH(NiPr2) → MgH⁺ + NiPr2 + 2 e⁻", "ωB97M-V": 10.0, "PBE0-D3(BJ)": 9.97, "r²SCAN-D4": 9.92, "B2GP-PLYP-D3(BJ)": 10.09, "CCSD(T)": 10.14}, {"member": "e⁻ + ZnH(NiPr2) → ZnH⁺ + NiPr2 + 2 e⁻", "ωB97M-V": 10.91, "PBE0-D3(BJ)": 10.87, "r²SCAN-D4": 11.01, "B2GP-PLYP-D3(BJ)": 11.03}, {"member": "e⁻ + AlH(NiPr2) → AlH⁺ + NiPr2 + 2 e⁻", "ωB97M-V": 10.44, "PBE0-D3(BJ)": 10.59, "r²SCAN-D4": 10.56, "B2GP-PLYP-D3(BJ)": 10.59, "CCSD(T)": 10.71}, {"member": "e⁻ + SiH(NiPr2) → SiH⁺ + NiPr2 + 2 e⁻", "ωB97M-V": 11.78, "PBE0-D3(BJ)": 11.97, "r²SCAN-D4": 12.0, "B2GP-PLYP-D3(BJ)": 11.9, "CCSD(T)": 11.98}, {"member": "e⁻ + SeH(NiPr2) → SeH⁺ + NiPr2 + 2 e⁻", "ωB97M-V": 11.67, "PBE0-D3(BJ)": 11.67, "r²SCAN-D4": 11.53, "B2GP-PLYP-D3(BJ)": 11.64, "CCSD(T)": 11.7}, {"member": "e⁻ + TeH(NiPr2) → TeH⁺ + NiPr2 + 2 e⁻", "ωB97M-V": 10.64, "PBE0-D3(BJ)": 10.62, "r²SCAN-D4": 10.43, "B2GP-PLYP-D3(BJ)": 10.62, "CCSD(T)": 10.63}], "agreement": {"margin": 0.05, "all methods": {"on_each_member's_sign": {"agree": 6, "disagree": 0}, "on_each_pair's_order": {"agree": 14, "disagree": 1}}, "PBE0-D3(BJ) against ωB97M-V": {"on_each_member's_sign": {"agree": 6, "disagree": 0}, "on_each_pair's_order": {"agree": 14, "disagree": 0, "too_close_to_tell": 1}, "mean_difference": 0.0417, "mean_absolute_difference_as_percent_of_the_mean_size": 0.7, "mean_absolute_difference_in_changes_between_members_as_percent_of_their_mean_size": 13.3}, "r²SCAN-D4 against ωB97M-V": {"on_each_member's_sign": {"agree": 6, "disagree": 0}, "on_each_pair's_order": {"agree": 14, "disagree": 1}, "mean_difference": 0.00167, "mean_absolute_difference_as_percent_of_the_mean_size": 1.3, "mean_absolute_difference_in_changes_between_members_as_percent_of_their_mean_size": 24.2}, "B2GP-PLYP-D3(BJ) against ωB97M-V": {"on_each_member's_sign": {"agree": 6, "disagree": 0}, "on_each_pair's_order": {"agree": 14, "disagree": 0, "too_close_to_tell": 1}, "mean_difference": 0.0717, "mean_absolute_difference_as_percent_of_the_mean_size": 0.8, "mean_absolute_difference_in_changes_between_members_as_percent_of_their_mean_size": 10.5}, "CCSD(T) against ωB97M-V": {"on_each_member's_sign": {"agree": 5, "disagree": 0}, "on_each_pair's_order": {"agree": 9, "disagree": 1}, "mean_difference": 0.126, "mean_absolute_difference_as_percent_of_the_mean_size": 1.2, "mean_absolute_difference_in_changes_between_members_as_percent_of_their_mean_size": 15.2}}}, {"quantity": "the threshold at 0 K of dissociative attachment, with the electron on what remains, in eV", "methods_and_checks": ["A threshold is the least energy that an electron has to bring for the parts at rest, with no barrier or resonance calculated, and a negative one means that the step gives out energy. Single points in PySCF, in a triple-zeta basis with diffuse functions (quadruple zeta for CCSD(T)), on ωB97X-D3(BJ) structures, with a shared spin–orbit shift and, unless the value is vertical, zero-point energy. A member may never have been made. Each ion has the lowest form that any start reached. Other isomers weren't searched for, and may lie lower. Thresholds of attachment aren't checked against measurements."], "members": [{"member": "e⁻ + MgH(NiPr2) → MgH⁻ + NiPr2", "ωB97M-V": 2.31, "PBE0-D3(BJ)": 2.12, "r²SCAN-D4": 2.12, "B2GP-PLYP-D3(BJ)": 2.42, "CCSD(T)": 2.35}, {"member": "e⁻ + ZnH(NiPr2) → ZnH⁻ + NiPr2", "ωB97M-V": 2.27, "PBE0-D3(BJ)": 2.17, "r²SCAN-D4": 2.17, "B2GP-PLYP-D3(BJ)": 2.44}, {"member": "e⁻ + AlH(NiPr2) → AlH⁻ + NiPr2", "ωB97M-V": 2.19, "PBE0-D3(BJ)": 2.13, "r²SCAN-D4": 2.12, "B2GP-PLYP-D3(BJ)": 2.37, "CCSD(T)": 2.22}, {"member": "e⁻ + SiH(NiPr2) → SiH⁻ + NiPr2", "ωB97M-V": 2.93, "PBE0-D3(BJ)": 2.55, "r²SCAN-D4": 2.33, "B2GP-PLYP-D3(BJ)": 2.89, "CCSD(T)": 2.81}, {"member": "e⁻ + SeH(NiPr2) → SeH⁻ + NiPr2", "ωB97M-V": -0.18, "PBE0-D3(BJ)": -0.2, "r²SCAN-D4": -0.4, "B2GP-PLYP-D3(BJ)": -0.14, "CCSD(T)": -0.18}, {"member": "e⁻ + TeH(NiPr2) → TeH⁻ + NiPr2", "ωB97M-V": -0.39, "PBE0-D3(BJ)": -0.42, "r²SCAN-D4": -0.62, "B2GP-PLYP-D3(BJ)": -0.3, "CCSD(T)": -0.37}], "agreement": {"margin": 0.05, "all methods": {"on_each_member's_sign": {"agree": 6, "disagree": 0}, "on_each_pair's_order": {"agree": 12, "disagree": 0, "too_close_to_tell": 3}}, "PBE0-D3(BJ) against ωB97M-V": {"on_each_member's_sign": {"agree": 6, "disagree": 0}, "on_each_pair's_order": {"agree": 12, "disagree": 0, "too_close_to_tell": 3}, "mean_difference": -0.13, "mean_absolute_difference_as_percent_of_the_mean_size": 7.6, "mean_absolute_difference_in_changes_between_members_as_percent_of_their_mean_size": 9.6}, "r²SCAN-D4 against ωB97M-V": {"on_each_member's_sign": {"agree": 6, "disagree": 0}, "on_each_pair's_order": {"agree": 12, "disagree": 0, "too_close_to_tell": 3}, "mean_difference": -0.235, "mean_absolute_difference_as_percent_of_the_mean_size": 13.7, "mean_absolute_difference_in_changes_between_members_as_percent_of_their_mean_size": 12.7}, "B2GP-PLYP-D3(BJ) against ωB97M-V": {"on_each_member's_sign": {"agree": 6, "disagree": 0}, "on_each_pair's_order": {"agree": 13, "disagree": 0, "too_close_to_tell": 2}, "mean_difference": 0.0917, "mean_absolute_difference_as_percent_of_the_mean_size": 6.1, "mean_absolute_difference_in_changes_between_members_as_percent_of_their_mean_size": 6.3}, "CCSD(T) against ωB97M-V": {"on_each_member's_sign": {"agree": 5, "disagree": 0}, "on_each_pair's_order": {"agree": 10, "disagree": 0}, "mean_difference": -0.006, "mean_absolute_difference_as_percent_of_the_mean_size": 2.6, "mean_absolute_difference_in_changes_between_members_as_percent_of_their_mean_size": 3.8}}}]}